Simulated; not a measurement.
{"formula": "LiUI4", "space_group": "C2/m", "property": "Bader charges", "method": {"name": "r²SCAN+rVV10, with Bader's analysis of the density", "program": "our DFT code", "known_error": "In our tests on over 100 crystals, our DFT code's and VASP's mean charges of an element differed by 0.01 e in the median, and by about 0.3 e at most, in perchlorates, where our DFT code's match a calculation with all the electrons."}, "notes": ["Sites are numbered by element in the order of the structure's list, and are given only where an element's atoms differ by 0.05 e or more.", "A Bader charge is not an oxidation state: in a salt it's usually smaller, and in an alloy it also counts how the atoms share the space.", "Our own script averages the atoms' charges, and gives any maximum of the density on a bond between two like atoms of a non-metal or metalloid to those atoms.", "The values leave out spin–orbit coupling.", "The remaining notes are on the crystal's structure and ground state.", "A partly filled 5f shell has several states in r²SCAN, and a calculation can end in one that is up to 0.1 eV per atom above the lowest, with another gap and another ranking of the magnetic orders.", "The ground state's moments on uranium are the spins alone, without the orbital moments that spin–orbit coupling brings. The real moments on uranium, and their order, may be quite different, or they may vanish.", "r²SCAN puts the filled 5f levels of uranium too high and the empty ones too low, so the real gap may be much wider than r²SCAN's, as it was by 1.5 to 2 eV in our tests of three dioxides.", "With spin–orbit coupling a gap in r²SCAN+rVV10 is usually too narrow, so it needn't be nearer the real one than the gap without.", "r²SCAN+rVV10 can choose the wrong magnetic order, or give one to a crystal that really has none."], "values": {"mean_charges_e": {"Li": 0.91, "U": 1.84, "I": -0.69}, "charges_of_unlike_sites_e": {"I1": -0.66, "I2": -0.72}, "mean_basin_volumes_Å3": {"Li": 4.3, "U": 23.8, "I": 50.8}}, "structure": {"cell": {"a": 14.215, "b": 4.433, "c": 7.514, "beta": 99.61}, "sites": [["Li", "2a", 0, 0, 0], ["U", "2d", 0, 0.5, 0.5], ["I", "4i", 0.1309, 0, 0.3684], ["I", "4i", 0.3792, 0, 0.1187]], "relaxed_in": "r²SCAN+rVV10", "starting_structure": "a calculated one from the Alexandria database"}, "ground_state": {"method": "r²SCAN+rVV10", "program": "our DFT code", "energy_above_hull_meV_per_atom": 50, "magnetic_order": "antiferromagnetic"}, "run_times": {"this_property": ["Our DFT code, r²SCAN+rVV10 single point with Bader charges (12 atoms, 100 k-points, spin-polarised): 18 min on 16 vCPUs (Intel Xeon)."]}}